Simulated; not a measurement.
{"formula": "Ag4SiS4", "space_group": "C2", "property": "effective masses", "method": {"name": "r²SCAN without spin–orbit coupling or phonons, as the bare bands' conductivity masses, averaged over each edge's carriers at 300 K", "program": "The DFT code and BoltzTraP2 26.3.1"}, "notes": ["A carrier's mass is the harmonic mean over directions.", "The distance to the next band is the least at one k-point, among the states within 0.1 eV of the edge.", "Coordinates of k are in the reciprocal axes of the conventional cell.", "The remaining notes are on the crystal's structure and ground state.", "r²SCAN puts Cu's and Ag's filled d levels too high, so such a compound's gap is typically 0.6 to 1.1 eV too narrow, and can close."], "caution": "Some of these results are doubtful; see the notes after them.", "structure": {"cell": {"a": 11.273, "b": 6.358, "c": 6.04, "beta": 121.05}, "sites": [["Ag", "2a", 0, 0, 0], ["Ag", "2b", 0, 0.4068, 0.5], ["Ag", "4c", 0.1456, 0.0233, 0.6143], ["Si", "2a", 0, 0.5085, 0], ["S", "4c", 0.1264, 0.6902, 0.3415], ["S", "4c", 0.1464, 0.3121, 0.9682]], "relaxed_in": "r²SCAN", "starting_structure": "a calculated one from the Alexandria database"}, "values": {"electron_mass_mₑ": 0.31, "electron_masses_by_direction_mₑ": {"at 9° from the normal to the ab plane": 0.24, "along b": 0.28, "at 9° from a": 0.51}, "electron_density_of_states_mass_mₑ": 0.32, "effective_density_of_conduction_states_at_300_K_per_cm3": 4.5e+18, "conduction_bottom_at": "Γ", "distance_to_the_next_conduction_band_eV": 1.78, "hole_mass_mₑ": 1.5, "hole_masses_by_direction_mₑ": {"along b": 0.98, "at 5° from c": 1.1, "at 5° from the normal to the bc plane": 17}, "hole_density_of_states_mass_mₑ": 4.4, "effective_density_of_valence_states_at_300_K_per_cm3": 2.3e+20, "valence_top_at": "zone-boundary point k = (0.5, 0.5, −0.5)", "distance_to_the_next_valence_band_eV": 0.41}, "ground_state": {"method": "r²SCAN", "program": "dft", "energy_above_hull_meV_per_atom": 87, "magnetic_order": "none"}, "notes_on_the_results": {"notes": ["The gap of these bands, 0.77 eV, is well under HSE06's with spin–orbit coupling, 1.34, so a light band's mass is probably too light."], "on_the_method": {"known_error": "These bands' gap is far from HSE06's, which our tests don't cover, and a light band's mass can then be off by a factor of two or more."}}, "run_times": {"this_property": ["r²SCAN single point with band energies, 2 runs (9 atoms, 5×5×5 k-mesh): 15 s (bands at 1 k-point) and 25 s (bands at 88 k-points) on 4 vCPUs (AMD EPYC).", "r²SCAN single point with band energies, 3 runs (9 atoms, 5×5×5 k-mesh): from 13 s (bands at 320 k-points) to 16 s (bands at 259 k-points) on 16 vCPUs, summing to 45 s.", "BoltzTraP2, band interpolation and Boltzmann transport (9 atoms, 3 bands, 606 irreducible k-points): 5 s on 4 vCPUs (AMD EPYC).", "r²SCAN single point with band energies (9 atoms, 5×5×5 k-mesh, bands at 320 k-points): 15 s on 16 vCPUs (AMD EPYC).", "Together these used 19 vCPU-minutes."]}}